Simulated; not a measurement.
{"formula": "La3YMg", "space_group": "C2/m", "property": "electric field gradients and quadrupole couplings", "method": {"name": "r²SCAN", "program": "dft", "known_error": "In our tests on 74 crystals, none a known magnet or with a U, 83 quadrupole couplings lay typically 10% from the measured ones, but small ones can be far off, and in four salts with nearly degenerate d orbitals Fe's Mössbauer splittings were mostly 1.6 to 3 times too large."}, "notes": ["The gradients are for atoms at rest. Vzz is the tensor's principal value of largest size. A coupling is the size of eQVzz/h, for the isotope's tabulated quadrupole moment Q (Stone, IAEA, INDC(NDS)-0833, 2021). A site's number counts its element's sites in the structure's order.", "The gradients are those of the magnetic state, whose order, uneven filling of the orbitals or slight distortion can give a site a gradient or an asymmetry that the structure's symmetry forbids. Where it makes a site's atoms differ, the largest is given. An NQR line leaves out the hyperfine field of that order, which would split it.", "The remaining notes are on the crystal's structure and ground state.", "r²SCAN can give a metal moments that are too large, or that the real one lacks, and can choose the wrong order."], "caution": "Some of these results are doubtful; see the notes after them.", "structure": {"cell": {"a": 20.388, "b": 3.836, "c": 9.086, "beta": 104.11}, "sites": [["La", "4i", 0.0082, 0, 0.2852], ["La", "4i", 0.1861, 0, 0.3754], ["La", "4i", 0.4008, 0, 0.9711], ["Y", "4i", 0.211, 0, 0.8344], ["Mg", "4i", 0.3953, 0, 0.4113]], "relaxed_in": "r²SCAN", "starting_structure": "a calculated one from the Alexandria database"}, "values": {"sites": {"La1": {"Vzz_1e21_V_per_m2": 3.9, "asymmetry": 0.59, "Vzz_axis": "at 70° to its shortest bond (to Mg)", "isotope": "139La", "quadrupole_coupling_size_MHz": 19.4, "highest_NQR_line_MHz": 4.01}, "La2": {"Vzz_1e21_V_per_m2": 11.2, "asymmetry": 0.5, "Vzz_axis": "at 79° to its shortest bond (to Mg)", "isotope": "139La", "quadrupole_coupling_size_MHz": 55.9, "highest_NQR_line_MHz": 11.7}, "La3": {"Vzz_1e21_V_per_m2": -5.48, "asymmetry": 0.18, "Vzz_axis": "at 82° to its shortest bond (to La)", "isotope": "139La", "quadrupole_coupling_size_MHz": 27.3, "highest_NQR_line_MHz": 5.83}, "Y": {"Vzz_1e21_V_per_m2": 2.01, "asymmetry": 0.52}, "Mg": {"Vzz_1e21_V_per_m2": 0.32, "asymmetry": 0.98, "isotope": "25Mg", "quadrupole_coupling_size_MHz": 1.53, "highest_NQR_line_MHz": 0.406}}}, "ground_state": {"method": "r²SCAN", "program": "dft", "energy_above_hull_meV_per_atom": 28, "magnetic_order": "ferrimagnetic"}, "notes_on_the_results": {"notes": ["At Y and Mg, a coarser mesh of k-points may change the gradient by up to a quarter, or by 0.04 × 10²¹ V/m² where it is small.", "Where the asymmetry is near 1, Vzz's sign and axis say little."]}, "run_times": {"this_property": ["r²SCAN single point with electric field gradients, 2 runs (10 atoms, spin-polarised): 2.8 min (648 k-points) and 5.8 min (1,323 k-points) on 16 vCPUs (AMD EPYC)."]}}